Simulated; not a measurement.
{"material": "amorphous Ge₃₄As₂₆Se₃₁Te₉", "nominal_atomic_percent": {"As": 26.0, "Ge": 34.0, "Se": 31.0, "Te": 9.0}, "how_its_cells_were_made": "A learned potential (a NEP) cooled 6 melts of about 100 atoms (starting temperature 1200 K) at 0.7 K/ps, under 0.3 GPa, and another, PET-MAD, annealed them. VASP, in r²SCAN+rVV10 without spin, then relaxed each glass's atoms and volume at 0 K. The melts were cooled under a load, which was chosen to bring six trial glasses near their measured densities. So fast a quench leaves more disorder than a real glass has, and the composition may really crystallise or unmix.", "cells": 6, "density": {"method": "The volume that VASP's r²SCAN+rVV10 gave after the learned potential's quench.", "known_error": "It was about 4% under the measured density in 32 chalcogenide glasses and films.", "g_per_cm3": 4.84}, "thermal_conductivity": {"method": "Calculated by the harmonic theory of Allen and Feldman, in r²SCAN+rVV10 without spin, by our plane-wave PAW DFT code. That relaxed each cell's atoms again at its volume, to 0.003 eV/Å, and found its force constants by perturbation theory, at 300 eV and Γ. They were interpolated to 4×4×4 wavevectors, with the long-ranged forces of the Born charges. Those forces are left out in cells 2, 4 and 5, where the filled and empty levels at that k-point, which may be a defect's, lie within 0.5 eV, and the levels there are smeared by 0.05 eV. A mode's diffusivity sums its couplings to the others by the heat flux, and we gave that sum's delta function a Gaussian's standard deviation of 0.41 to 0.43 meV, which is four spacings of the lower half of the modes. The modes have Bose–Einstein statistics, and the structure is frozen at every temperature. Anharmonicity, the long free paths of sound waves, any electrons' heat and a film's interfaces are left out.", "known_error": "It usually reads low, and it failed its check on changes. For about 35 chalcogenide glasses and films at room temperature, it gave a median of about 0.75 of the measured value, and 0.6 to 1.15 for eight in ten. Most bulk selenides read about 0.7, as did Ge₂Sb₂Te₅, the best-measured film, while one laboratory's films and two Te-rich glasses mostly read high. It followed the changes among bulk Ge–Ga–Se glasses, but among like tellurides it did worse than assuming none. Other temperatures are unchecked, and many such glasses soften or crystallise below 600 K.", "numerical_tests": "In tests on about ten chalcogenide cells, another k-point moved the value at 300 K by up to 4%, and the recommended 500 eV by about 1% at most. Leaving out the Born charges' forces lowered it by 2 to 6%. VASP's force constants, with our own sum, gave 7% more in one cell. Twice the atoms moved GeSe₂'s by −1 ± 3%.", "cautions": ["Some of these results are doubtful; see the notes after them."], "at_300_k_w_per_m_k": 0.173, "its_standard_error_over_the_cells": 0.006, "by_cell_at_300_k_w_per_m_k": {"1": 0.187, "2": 0.18, "3": 0.179, "4": 0.172, "5": 0.147, "6": 0.174}, "thermal_diffusivity_at_300_k_mm2_per_s": 0.121, "by_temperature_w_per_m_k": {"100 K": 0.156, "150 K": 0.166, "200 K": 0.17, "250 K": 0.172, "300 K": 0.173, "400 K": 0.174, "500 K": 0.175, "600 K": 0.175}, "notes_on_the_results": {"cautions": ["In cell 5, some interpolated modes away from Γ are imaginary, and are left out."]}}, "minimum_thermal_conductivity": {"method": "Cahill and Pohl's formula, for comparison, with the speeds of sound from Voigt's averages of VASP's r²SCAN+rVV10 elastic constants. For those a learned potential proposed how the ions follow a strain.", "known_error": "It reads high. For about 35 chalcogenides, the value at 300 K was a median 1.3 times the measured one, and 1.1 to 2.1 for eight in ten. Such cells' Young's moduli average about 14% under the measured ones, so the speeds are probably a little low.", "longitudinal_and_transverse_speeds_km_per_s": [2.72, 1.51], "at_300_k_w_per_m_k": 0.34, "at_high_temperature_w_per_m_k": 0.35}, "thermodynamics": {"method": "Our harmonic sums over the same r²SCAN+rVV10 modes of our DFT code, at constant volume.", "known_error": "They weren't checked against measurements. They leave out anharmonicity, expansion, the glass transition and the configurational entropy.", "heat_capacity_j_per_g_k": {"100 K": 0.215, "150 K": 0.258, "200 K": 0.278, "250 K": 0.289, "300 K": 0.296, "400 K": 0.302, "500 K": 0.305, "600 K": 0.307}, "vibrational_entropy_at_300_k_j_per_k_and_mole_of_atoms": 39.9, "zero_point_energy_mev_per_atom": 26.9}, "vibrations": {"method": "Our sums over the same harmonic r²SCAN+rVV10 modes and Allen–Feldman diffusivities of our DFT code, with the cells pooled. A participation ratio is 1 where all atoms share a mode's energy equally.", "known_error": "They weren't checked against measurements. In four cells of various glasses, VASP's wavenumbers agreed within about 5 cm⁻¹ (root mean square). So small a cell describes the lowest band poorly, and overstates a localised mode's participation ratio.", "columns": ["per cent of the modes", "their mean diffusivity in mm²/s", "per cent of the conductivity at 300 K", "their mean participation ratio at Γ", "per cent of the infrared intensity at Γ, by the Born charges of cells 1, 3 and 6"], "by_wavenumber_per_cm": {"0 to 20": [1.5, 0.651, 8.2, 0.26, 0.3], "20 to 40": [6.6, 0.346, 19.8, 0.43, 1.7], "40 to 60": [10.1, 0.246, 21.5, 0.45, 2.8], "60 to 80": [11.2, 0.19, 18.4, 0.47, 3.6], "80 to 100": [10.4, 0.142, 12.7, 0.47, 5.5], "100 to 120": [8.0, 0.107, 7.2, 0.42, 4.3], "120 to 140": [5.2, 0.065, 2.9, 0.3, 5.6], "140 to 160": [4.1, 0.03, 1.0, 0.17, 6.5], "160 to 180": [5.6, 0.033, 1.5, 0.19, 8.3], "180 to 200": [5.5, 0.026, 1.1, 0.16, 8.2], "200 to 220": [5.7, 0.021, 0.9, 0.13, 10.6], "220 to 240": [8.3, 0.027, 1.8, 0.18, 13.7], "240 to 260": [8.3, 0.027, 1.8, 0.18, 14.3], "260 to 280": [5.7, 0.018, 0.8, 0.12, 8.1], "280 to 300": [3.3, 0.012, 0.3, 0.07, 5.3], "300 to 320": [0.5, 0.005, 0.0, 0.05, 1.3]}}, "dielectric_response": {"method": "Perturbation theory in r²SCAN+rVV10 by our DFT code, on one shifted k-point, with the ions' part from the harmonic modes at Γ. One soft mode can dominate that part in a cell, so these are medians over cells 1, 3 and 6.", "known_error": "These weren't checked against measurements, and defect levels in a quenched cell's gap can inflate them. In 99 chalcogenide cells the electronic constant was a median 6% above that of a method in VASP, and the static one 9%. In cells 1, 3 and 6, the program warned that the k-points may be too few for this response.", "electronic_dielectric_constant": 13.3, "static_dielectric_constant": 21.1, "mean_born_charges_e": {"As": -0.1, "Ge": 2.03, "Se": -1.8, "Te": -1.37}}, "run_times": ["r²SCAN+rVV10 relaxation, perturbation theory with a field and Allen–Feldman sums in our DFT code, 3 runs (100 atoms): 931 to 1,085 s each on 16 vCPUs (AMD EPYC).", "r²SCAN+rVV10 relaxation, perturbation theory and Allen–Feldman sums in our DFT code, 3 runs (100 atoms): 910 to 947 s each on 16 vCPUs (AMD EPYC)."]}